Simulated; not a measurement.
{"formula": "HfNb15", "space_group": "Pm-3m", "property": "electron–phonon coupling and superconductivity", "method": {"name": "Harmonic phonons and their coupling to the electrons by linear response in PBEsol, with spin–orbit coupling, and then the isotropic Eliashberg equations, with an assumed μ* of 0.13, the conventional value (arXiv:cond-mat/9604124), which we take at the phonons' root mean square energy", "program": "dft", "known_error": "In our tests on 11 heavy superconductors it gave 0.4 to 3.4 times the measured transition temperatures, and typically 0.8 times."}, "notes": ["The mesh of phonons stands for a supercell 13 Å wide. The electrons' smearing of 0.4 eV, with which the phonons were calculated, can hide a weak charge-density wave. For the sums over the Fermi surface, the phonons and their coupling were interpolated onto a much denser mesh.", "Our own script gets the gap at 0 K, which is Δ and not 2Δ, from the isotropic transition by Mitrović's fit, the coherence length from that gap, and the penetration depth from λ and the plasma energy, as means over directions for a crystal without defects.", "It's in PBEsol since we don't run r²SCAN's linear response with spin–orbit coupling."], "caution": "Some of these results are doubtful; see the notes after them.", "structure": {"cell": {"a": 6.636}, "sites": [["Hf", "1a", 0, 0, 0], ["Nb", "1b", 0.5, 0.5, 0.5], ["Nb", "3c", 0, 0.5, 0.5], ["Nb", "3d", 0.5, 0, 0], ["Nb", "8g", 0.2536, 0.2536, 0.2536]], "relaxed_in": "r²SCAN", "starting_structure": "a guess, made by putting other elements into another crystal's structure, and relaxing or resizing it with learned potentials"}, "values": {"electron_phonon_coupling_lambda": 1.47, "lambda_by_the_element_that_moves": {"Hf": 0.13, "Nb": 1.34}, "three_lowest_branches_share_of_lambda_percent": 21, "most_strongly_coupled_share_of_the_zone_that_gives_half_of_lambda_percent": 46, "superconducting_temperature_K": 16, "superconducting_temperature_at_other_mu_star_K": {"0.10": 18, "0.16": 14}, "superconducting_temperature_anisotropic_K": 16, "superconducting_temperature_by_mcmillans_formula_K": 14, "superconducting_temperature_by_allen_and_dynes_formula_K": 16, "superconducting_gap_meV": 2.9, "gap_spread_percent": 16, "london_penetration_depth_nm": 42, "coherence_length_nm": 14, "sommerfeld_coefficient_with_phonon_enhancement_mJ_per_K2_per_mol_of_formula_units": 140, "states_of_both_spins_at_fermi_level_per_eV_per_atom": 1.48, "plasma_energy_eV": 7.3, "root_mean_square_fermi_speed_1e6_m_per_s": 0.5, "coupling_weighted_logarithmic_mean_phonon_energy_meV": 12, "coupling_weighted_root_mean_square_phonon_energy_meV": 16, "lambda_times_mean_square_phonon_energy_meV2": 350, "phonon_energy_below_which_half_of_lambda_lies_meV": 15, "highest_phonon_energy_meV": 27}, "ground_state": {"method": "r²SCAN", "program": "dft", "energy_above_hull_meV_per_atom": 20, "magnetic_order": "none"}, "notes_on_the_results": {"notes": ["The values aren't for the structure given, but for the one to which it relaxes again in PBEsol without spin–orbit coupling, where its volume is 3.0% smaller.", "The anisotropic transition temperature is from equations that let the gap vary over the Fermi surface, and follow the density of states away from the Fermi level. At a quarter of that temperature, the middle 90% of the states at the Fermi level have gaps of 2.67 to 3.15 meV, a spread of 16% of their mean.", "With an eighth of the points on the mesh for the Fermi surface, λ comes out within 1%, and the transition 0.1 K lower. The full mesh's density of states is within 3% of the converged one. There were 2 runs, in which the phonons' mesh, the k-points and the Fermi surface's mesh stood for supercells of the following widths. At 11, 34 and 91 Å, the softest phonons depended much on their interpolation, and λ was 1.48. The run at 13, 39 and 92 Å gave this result.", "Its λ is over 1.3, and one so large is often overstated. In our test, three compounds with one got about two to three times the λ that measurements give."]}, "run_times": {"this_property": ["PBEsol single point, 2 runs (16 atoms): 5 s (32 k-points) and 17 s (500 k-points) on 4 vCPUs (Intel Xeon).", "PBEsol relaxation (16 atoms, 128 k-points, 5 steps): 14 s on 4 vCPUs (Intel Xeon).", "PBEsol+SOC DFPT electron–phonon coupling with its ground state, Boltzmann resistivity and Eliashberg equations, 2 runs (16 atoms): 53 min (6×6×6 k-mesh, 2×2×2 q-mesh, 14×14×14 fine k- and q-mesh) and 2.0 h (108 k-points, 4-point q-mesh, 2,048-point fine k- and q-mesh) on 60 vCPUs (Intel Xeon).", "Together these used 175 vCPU-hours."]}}